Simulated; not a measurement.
{"formula": "CuZnV2O7", "space_group": "C2", "property": "surface energy and band edges", "of": {"face": "(1 1 1)", "terminations": ["O, with O at 0.79 Å, O at 1.26 Å and ZnV at 1.68 Å beneath it as cut", "O, with O at 0.45 Å, O at 1.34 Å and 2 V at 1.70 Å beneath it as cut"]}, "method": {"name": "r²SCAN on a slab", "program": "dft"}, "notes": ["The cut isn't flat, but goes round some atoms.", "The cut breaks 5.8 Cu–O (1.90 to 2.22 Å) and 5.8 Zn–O (1.97 to 2.03 Å) bonds per nm², for the two new faces together.", "The slab's two sides differ, so its energy and stress are their means, and any pair of numbers is in the order of the terminations.", "The slab is bare and stoichiometric. A learned potential (PET-OMat) chose its cut.", "The remaining notes are on the crystal's structure and ground state.", "r²SCAN can choose the wrong magnetic order, or give one to a crystal that really has none."], "caution": "Some of these results are doubtful; see the notes after them.", "values": {"mean_surface_energy_J_per_m2": null, "ionisation_energy_eV": null, "electron_affinity_eV": null}, "structure": {"cell": {"a": 7.597, "b": 8.092, "c": 10.089, "beta": 110.5}, "sites": [["Cu", "4c", 0.197, 0, 0.2369], ["Zn", "4c", 0.1636, 0.8539, 0.7289], ["V", "4c", 0.2254, 0.6544, 0.036], ["V", "4c", 0.2387, 0.1866, 0.5435], ["O", "2a", 0, 0.564, 0], ["O", "2b", 0, 0.2428, 0.5], ["O", "4c", 0.1209, 0.8399, 0.3532], ["O", "4c", 0.1133, 0.0309, 0.8508], ["O", "4c", 0.2376, 0.1809, 0.1246], ["O", "4c", 0.2146, 0.6602, 0.6097], ["O", "4c", 0.2239, 0.511, 0.367], ["O", "4c", 0.2717, 0.3368, 0.8885]], "relaxed_in": "r²SCAN", "starting_structure": "a calculated one from the Materials Project", "slab": {"atoms": 110, "thickness_A": 21.0, "surface_cell": {"a": 5.55, "b": 12.63, "gamma": 99.4}}}, "ground_state": {"method": "r²SCAN", "program": "dft", "energy_above_hull_meV_per_atom": 3, "magnetic_order": "ferromagnetic"}, "notes_on_the_results": {"notes": ["As cut, the slab has an electric field inside, from a polar cut or from charge that passes between its sides, and it wasn't relaxed. Another termination of this face needn't have one. Such a field tilts a slab's levels, and makes its energy depend on its thickness. So its figures are unreliable, and none is given as a value.", "The remaining notes are on the crystal's structure and ground state.", "Without a U, the gap in r²SCAN of a compound with moments on an open d shell can be several times too narrow."], "on_the_method": {"known_error": "None applies, since it gives no value."}}, "run_times": {"this_property": ["The learned potential PET-OMat, first guess at the structure, which DFT may not use (22 atoms): 10 s on 4 vCPUs (Intel Xeon).", "The learned potential PET-OMat, screening and relaxations of candidate slabs, 6 runs: from 2.2 min (at most 96 atoms, 1 face) to 11 min (at most 96 atoms, 13 faces) on 16 vCPUs, summing to 29 min.", "r²SCAN single point, 16 runs (spin-polarised): from 11 s (22 atoms, 48 k-points) to 8.4 min (66 atoms, 8 k-points, cell with vacuum) on 16 vCPUs, summing to 41 min.", "r²SCAN single point, 2 runs (22 atoms, 40 k-points, spin-polarised): 58 s each on 4 vCPUs (Intel Xeon).", "r²SCAN relaxation in a fixed cell, 4 runs (spin-polarised, cell with vacuum): from 83 s (66 atoms, 9 k-points, 6 steps) to 2.8 min (66 atoms, 12 k-points, 8 steps) on 16 vCPUs, summing to 8.1 min.", "r²SCAN single point with band energies, 2 runs (66 atoms, spin-polarised, cell with vacuum): 3.1 min (18 k-points, bands at 22 k-points) and 6.2 min (16 k-points, bands at 38 k-points) on 16 vCPUs (AMD EPYC).", "r²SCAN single point with band energies (22 atoms, 30 k-points, bands at 1 k-point, spin-polarised): 36 s on 4 vCPUs (Intel Xeon).", "HSE06 single point with band energies (22 atoms, 30 k-points, bands at 3 k-points, spin-polarised): 51 s on 16 vCPUs (AMD EPYC).", "HSE06 single point (44 atoms, 9 k-points, spin-polarised, cell with vacuum): 3.0 min on 16 vCPUs (AMD EPYC).", "Together these used 25 vCPU-hours.", "These runs were for 5 cuts of its faces together."]}}